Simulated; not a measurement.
{"formula": "LuBiCd2O6", "space_group": "R-3", "property": "electric field gradients and quadrupole couplings", "method": {"name": "r²SCAN", "program": "dft", "known_error": "In our tests on 74 crystals, 83 quadrupole couplings of various elements lay typically 10% from the measured ones, and within 25% four times in five, though small ones can be far off."}, "notes": ["The gradients are for atoms at rest. Vzz is the tensor's principal value of largest size. A coupling is the size of eQVzz/h, for the isotope's tabulated quadrupole moment Q (Stone, IAEA, INDC(NDS)-0833, 2021, and for Bi arXiv:2503.19488). The gradients are calculated with harder PAW data than usual, which can change the gradients at elements other than Bi by about a tenth.", "Spin–orbit coupling is left out, which can move the gradients at and beside Lu and Bi. In our tests it moved some heavy elements' by next to nothing, and Bi's in Bi₂Se₃ by over half.", "The remaining notes are on the crystal's structure and ground state.", "The gap of an oxide of Zn, Cd, In or tetravalent Sn in r²SCAN is often half the real one.", "With spin–orbit coupling a gap in r²SCAN is usually too narrow, so it needn't be nearer the real one than the gap without."], "values": {"sites": {"Lu": {"Vzz_1e21_V_per_m2": 6.58, "asymmetry": 0.0, "isotope": "175Lu", "quadrupole_coupling_size_MHz": 555, "highest_NQR_line_MHz": 119}, "Bi": {"Vzz_1e21_V_per_m2": -4.58, "asymmetry": 0.0, "Vzz_axis": "along c", "isotope": "209Bi", "quadrupole_coupling_size_MHz": 46.7, "highest_NQR_line_MHz": 7.78}, "Cd": {"Vzz_1e21_V_per_m2": 17.3, "asymmetry": 0.0}, "O": {"Vzz_1e21_V_per_m2": 8.08, "asymmetry": 0.49, "isotope": "17O", "quadrupole_coupling_size_MHz": 5.0, "highest_NQR_line_MHz": 1.44}}}, "structure": {"cell": {"a": 5.702, "c": 14.516}, "sites": [["Lu", "3a", 0, 0, 0], ["Bi", "3b", 0, 0, 0.5], ["Cd", "6c", 0, 0, 0.2706], ["O", "18f", 0.0196, 0.3909, 0.2527]], "relaxed_in": "r²SCAN", "starting_structure": "a calculated one, made by putting other elements into a structure from the Materials Project or the Crystallography Open Database and relaxing it with the learned potential PET-OMat"}, "ground_state": {"method": "r²SCAN", "program": "dft", "energy_above_hull_meV_per_atom": 14, "magnetic_order": "none"}, "notes_on_the_results": {"notes": ["By Löwdin's projections, Bi's p orbital along the axis of Vzz holds 0.59 electrons, and the two across it 0.57 each on average. These counts move charge from anions to cations, so they compare only between sites with like neighbours, and to about 0.03 electron. In our tests an imbalance of under 0.2 electron followed the gradient poorly.", "The remaining notes are on the crystal's structure and ground state.", "The crystal lies 14 meV per atom above another structure of this formula, one built by analogy with a form of Ca₂LuBiO₆, in space group P2_1/c."]}, "run_times": {"this_property": ["r²SCAN single point with electric field gradients (10 atoms, 7×7×7 k-mesh, 800 eV cutoff): 29 s on 4 vCPUs (Intel Xeon).", "r²SCAN single point (10 atoms, 7×7×7 k-mesh): 22 s on 4 vCPUs (Intel Xeon).", "Together these used 3.4 vCPU-minutes."]}}